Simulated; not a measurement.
{"formula": "MgZn4S5", "space_group": "P3m1", "property": "point defect", "of": {"defect": "Zn on S's site", "site": ["S", "1b", "1/3", "2/3", 0.8233]}, "method": {"name": "DD-RSH-CAM supercell at one k-point, with the atoms held where r²SCAN left them after a search in PBEsol, and corrected for its size", "program": "VASP 6.6.1, with our DFT code for the band gap and the permittivities, and pydefect 0.10.1 for the correction", "known_error": "This sort of defect wasn't checked systematically, but donors' levels deeper than 0.1 eV were 0.4 eV from measured ones on average, and anion vacancies' 0.2 eV."}, "notes": ["The exact exchange is cut off at 9.5 Å, the radius of a sphere of the supercell's volume, but the nearest images lie only 11.5 Å apart. A bond's or an ion's electrons spread over an Å or two, so they partly exchange with their own copies, which lowers the valence band, and can put a level in DD-RSH-CAM too high in the gap by perhaps 0.2 eV.", "The remaining notes are on the crystal's structure and ground state.", "The gap in r²SCAN is typically 20 to 30% too narrow, by our tests."], "caution": "Some of these results are doubtful; see the notes after them.", "structure": {"cell": {"a": 3.844, "c": 31.549}, "sites": [["Mg", "1a", 0, 0, 0], ["Mg", "1a", 0, 0, 0.2048], ["Zn", "1a", 0, 0, 0.4055], ["Zn", "1a", 0, 0, 0.6023], ["Zn", "1a", 0, 0, 0.7991], ["Zn", "1b", "1/3", "2/3", 0.1022], ["Zn", "1b", "1/3", "2/3", 0.3071], ["Zn", "1b", "1/3", "2/3", 0.5039], ["Zn", "1b", "1/3", "2/3", 0.7007], ["Zn", "1b", "1/3", "2/3", 0.8974], ["S", "1a", 0, 0, 0.1269], ["S", "1a", 0, 0, 0.3313], ["S", "1a", 0, 0, 0.5281], ["S", "1a", 0, 0, 0.725], ["S", "1a", 0, 0, 0.9221], ["S", "1b", "1/3", "2/3", 0.0283], ["S", "1b", "1/3", "2/3", 0.2331], ["S", "1b", "1/3", "2/3", 0.4297], ["S", "1b", "1/3", "2/3", 0.6266], ["S", "1b", "1/3", "2/3", 0.8233]], "relaxed_in": "r²SCAN", "starting_structure": "a calculated one from the Alexandria database"}, "values": {"stable_charges": null, "transition_levels": null}, "ground_state": {"method": "r²SCAN", "program": "our DFT code", "energy_above_hull_meV_per_atom": 18, "magnetic_order": "none"}, "notes_on_the_results": {"notes": ["Charges from +2 to −4 were calculated, in a supercell of 180 atoms whose images lie 11.5 Å apart. There, at one mean-value k-point, away from Γ, VASP relaxed 22 defect structures with PBEsol, and then, with r²SCAN, the best at each charge that the defect held. A relaxation stops, often at its first step in the second functional, once it is predicted to gain under 4 meV more in the first or 8 meV in the second, and that gain is counted. One that runs out of steps may have up to 50 meV left. The size correction (after Kumagai and Oba) uses a static permittivity of 8.0 to 8.2 by axis. Of three sites it is on the one that is lowest at a charge of −4, by 0.07 and 0.07 eV in PBEsol. Its other charges were started only there, and on another site its levels may differ. Of the ten sites that S has, only three were calculated.", "VASP then ran DD-RSH-CAM on five of the defect's structures and on the perfect cell, with the atoms held. Those are the states that were stable in r²SCAN or might become so, and the hybrid hasn't tested any other charge. The valence-band top is the perfect cell's highest level, moved by r²SCAN's step from its k-point to the true top, and the gap of 4.3 eV is DD-RSH-CAM's by our DFT code. DD-RSH-CAM's share of exact exchange falls from 100% at short range to 20% at long range, which is the inverse of the crystal's electronic permittivity, and is half way between at 0.4 Å.", "Its levels in DD-RSH-CAM aren't settled, since the exact exchange reaches too far for a supercell of this shape.", "Counting from the valence-band top, the study from r²SCAN's energies, in HSE06's gap of 3.5 eV, has (+2/+1) at 1.69 eV; (+1/0) at 2.00 eV; (0/−1) at 2.88 eV; (−1/−2) at 3.45 eV. That puts (+2/+1) 1.77 eV, (+1/0) 1.45 eV, (0/−1) 0.57 eV and (−1/−2) 0.00 eV below HSE06's conduction-band bottom.", "These further numbers aren't settled. By DD-RSH-CAM's own states, at +2, +1, 0, −1 and −2, (+2/+1) lies 1.81 eV below the conduction-band bottom, (+1/0) lies 1.42 eV below the conduction-band bottom, (0/−1) lies 0.54 eV below the conduction-band bottom and (−1/−2) lies 0.06 eV below the conduction-band bottom."]}, "run_times": {"this_property": ["Our DFT code, r²SCAN DFPT permittivity and Born charges with their ground state (20 atoms, 49 k-points, further k-points of its own for the field's response): 2.1 min on 16 vCPUs (Intel Xeon).", "Our DFT code, RPA@r²SCAN dielectric matrix at one q-point with its ground state (20 atoms, 4 k-points, 1,685 empty bands, 150 eV screening cutoff): 40 s on 16 vCPUs (AMD EPYC).", "Our DFT code, DD-RSH-CAM single point (20 atoms, 36 k-points): 1.8 min on 16 vCPUs (AMD EPYC).", "Our DFT code, r²SCAN single point (20 atoms, 36 k-points): 17 s on 4 vCPUs (AMD EPYC).", "Our DFT code, HSE06 single point (20 atoms, 36 k-points): 94 s on 16 vCPUs (AMD EPYC).", "Our DFT code, r²SCAN single point with band energies (20 atoms, 64 k-points, bands at 4 k-points): 37 s on 4 vCPUs (AMD EPYC).", "Our DFT code, r²SCAN DFPT Γ-point phonons, permittivity and Born charges with their ground state (20 atoms, 49 k-points, further k-points of its own for the field's response): 2.1 min on 16 vCPUs (AMD EPYC).", "pydefect, finite-size charge corrections, 27 runs: 2 to 4 s each on 4 vCPUs, summing to 93 s.", "Its runs, timed or not, include those on the perfect crystal, and the semilocal search for the defect's structures."]}}